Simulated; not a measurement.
{"formula": "Sc2P", "space_group": "Pnma", "property": "orbital make-up of the electronic states", "method": {"name": "r²SCAN, with Löwdin's projections of the states", "program": "our DFT code", "known_error": "In our tests on 61 crystals, our DFT code and VASP agreed within 0.05 eV on a centre and 1 point on a share nine times in ten, but another choice of orbitals often changes a share by 10 to 60% of itself, and typically moves a centre by 0.1 eV, or by 0.3 for an early metal's d and 0.7 for a metal's p."}, "notes": ["Our DFT code projects the states on free atoms' orbitals, made orthogonal by Löwdin's method, and our own script averages over energy, so counts and shares are approximate.", "A shell's centre is the mean energy of the middle 80% of its filled states, over all its element's atoms, and its marks are the means around their 10% and 90% points. Its count includes its share of the bonds, so a formally empty shell has one too.", "Energies are from the Fermi level, and states are counted down to −17 eV. A shell may have gaps between its marks, so its centre is a mean and needn't be a level. Weight in a distant band can pull a mark far out, and the centre too.", "Densities of states are of both spins, and are converged to about 5%, except beside narrow peaks and in dips. Those at the Fermi level are averaged over about 0.1 eV, so beside a steep edge they take in its tail.", "The rest of the states lies in shells that aren't named, such as most elements' outer s, or in no orbital, as between the atoms. Most metals' empty p shells aren't projected on, so their neighbours' counts and shares take in part of that weight.", "The d shell of Sc is wide enough to take in part of the neighbours' states, so its weight in the filled states and at the Fermi level can be too high."], "caution": "The crystal's structure or ground state is in some doubt; see the notes after the results.", "structure": {"cell": {"a": 7.03, "b": 3.846, "c": 8.276}, "sites": [["Sc", "4c", 0.0374, 0.25, 0.1616], ["Sc", "4c", 0.1338, 0.25, 0.5642], ["P", "4c", 0.2491, 0.25, 0.866]], "relaxed_in": "r²SCAN", "starting_structure": "a calculated one from the Open Quantum Materials Database"}, "values": {"filled_shells": {"Sc 3d": {"electrons_per_atom": 2.0, "centre_eV": -1.67, "lower_mark_eV": -5.8, "upper_mark_eV": -0.2}, "P 3p": {"electrons_per_atom": 4.0, "centre_eV": -3.73, "lower_mark_eV": -5.0, "upper_mark_eV": -2.7}}, "states_at_the_fermi_level_per_eV_per_atom": 0.67, "mean_states_per_eV_per_atom_in_ranges_from_the_fermi_level": {"−1.5 to 0 eV": 0.67, "−0.3 to 0 eV": 0.79, "0 to 0.3 eV": 0.74, "0 to 1.5 eV": 0.72}, "shares_at_the_fermi_level_percent": {"Sc 3d": 85, "P 3p": 4, "the rest": 11}, "states_at_the_fermi_level_per_eV_per_atom_of_its_element": {"Sc 3d": 0.86, "P 3p": 0.075}}, "ground_state": {"method": "r²SCAN", "program": "our DFT code", "energy_above_hull_meV_per_atom": 56, "magnetic_order": "ferromagnetic", "kind_of_order_is_decided_in_this_method": false}, "notes_on_the_results": {"notes": ["Within 1.5 eV of the Fermi level the density of states, per eV and atom and averaged over about 0.1 eV, is highest (1.38) at −0.60 eV. It stays above half of that from −0.93 to −0.03 eV. Unaveraged, it is under 0.002, as in a gap or a very light band, from about −1.83 to −1.38 eV.", "The remaining notes are on the crystal's structure and ground state.", "Another structure of this formula, one built by analogy with a form of Sc₂Sb, in space group P4/nmm, lies 21 meV per atom below the crystal.", "The magnetic order is undecided, since the lowest states are too close to rank with confidence. DFT often gives a metal weak moments that the real one lacks, so this one's may not be real."]}, "run_times": {"this_property": ["Our DFT code, r²SCAN single point with density of states (12 atoms, 225 k-points, 1,360-point k-mesh for the density of states, spin-polarised): 73 s on 16 vCPUs (Intel Xeon)."]}}